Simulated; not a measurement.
{"formula": "Ag3GeS4", "space_group": "I-42m", "property": "Bader charges", "method": {"name": "r²SCAN, with Bader's analysis of the density", "program": "our DFT code", "known_error": "In our tests on over 100 crystals, our DFT code's and VASP's mean charges of an element differed by 0.01 e in the median, and by about 0.3 e at most, in perchlorates, where our DFT code's match a calculation with all the electrons."}, "notes": ["A Bader charge is not an oxidation state: in a salt it's usually smaller, and in an alloy it also counts how the atoms share the space.", "Our own script averages the atoms' charges, and gives any maximum of the density on a bond between two like atoms of a non-metal or metalloid to those atoms.", "Electrons between the atoms, as in an electride, count as an atom's unless the density has a maximum there."], "structure": {"cell": {"a": 5.663, "c": 11.154}, "sites": [["Ag", "2a", 0, 0, 0], ["Ag", "4d", 0, 0.5, 0.25], ["Ge", "2b", 0, 0, 0.5], ["S", "8i", 0.2275, 0.2275, 0.3843]], "relaxed_in": "r²SCAN", "starting_structure": "a calculated one from the Open Quantum Materials Database"}, "values": {"mean_charges_e": {"Ag": 0.49, "Ge": 1.4, "S": -0.72}, "mean_basin_volumes_Å3": {"Ag": 21.5, "Ge": 13.2, "S": 25.3}}, "ground_state": {"method": "r²SCAN", "program": "our DFT code", "energy_above_hull_meV_per_atom": 32, "magnetic_order": "none"}, "run_times": {"this_property": ["Our DFT code, r²SCAN single point with Bader charges (8 atoms, 600 k-points): 26 s on 4 vCPUs (AMD EPYC)."]}}